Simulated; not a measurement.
{"formula": "Ba2SrLaS4", "space_group": "P2/m", "property": "plasma frequency and Fermi velocity", "method": {"name": "r²SCAN+rVV10", "program": "The DFT code and BoltzTraP2 26.3.1", "known_error": "In our tests on 28 metals, its plasma frequencies missed the measured ones by 13% in the median and were mostly too high, most of all in the magnets Fe and FeSn, at 1.7 and 2.6 times the measured."}, "notes": ["BoltzTraP2 interpolated the bands from 660 irreducible k-points. The sums over the Fermi surface are at 300 K, without spin–orbit coupling. The plasma frequency is Drude's, unscreened. All electrons are taken to have one mean free path λ, which isn't calculated. Correlations that make electrons heavier are left out."], "structure": {"cell": {"a": 7.483, "b": 4.316, "c": 7.588, "beta": 109.17}, "sites": [["Ba", "1a", 0, 0, 0], ["Ba", "1e", 0.5, 0.5, 0], ["Sr", "1f", 0, 0.5, 0.5], ["La", "1g", 0.5, 0, 0.5], ["S", "2m", 0.2489, 0, 0.7294], ["S", "2n", 0.262, 0.5, 0.2728]], "relaxed_in": "r²SCAN+rVV10", "starting_structure": "a calculated one from the Alexandria database"}, "values": {"plasma_frequency_eV": 3.15, "rms_fermi_velocity_1e5_m_per_s": 6.52, "resistivity_times_mean_free_path_1e-16_ohm_m2": 32.5, "lowest_plasma_frequency_eV": 2.94, "highest_plasma_frequency_eV": 3.26, "resistivity_times_mean_free_path_along_best_axis_1e-16_ohm_m2": 30.3, "resistivity_times_mean_free_path_along_worst_axis_1e-16_ohm_m2": 37.5}, "ground_state": {"method": "r²SCAN+rVV10", "program": "dft", "energy_above_hull_meV_per_atom": 27, "magnetic_order": "none"}, "notes_on_the_results": {"notes": ["The plasma frequency is 3.26 eV along b, 3.24 along [101] and 2.94 along [10−1], with a root mean square of 3.15. On their own k-mesh, these sums have 0.26 states per eV and atom at the Fermi level.", "The resistivity times λ is 30.3 × 10⁻¹⁶ Ω m² at 2° from [101], 30.6 along b and 37.5 along [10−1], with a harmonic mean of 32.5."]}, "run_times": {"this_property": ["r²SCAN+rVV10 single point with band energies, 5 runs (8 atoms, 224 k-points): from 9 s (bands at 100 k-points) to 18 s (bands at 320 k-points) on 16 vCPUs (AMD EPYC), summing to 70 s.", "BoltzTraP2, band interpolation and Boltzmann transport, 3 runs (8 atoms): from 3 s (2 bands, 100 irreducible k-points) to 5 s (3 bands, 660 irreducible k-points) on 4 vCPUs (AMD EPYC), summing to 11 s.", "Together these used 19 vCPU-minutes."]}}